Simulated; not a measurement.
{"formula": "In2AlSe4", "space_group": "I-42m", "property": "relaxed structure and formation energy", "method": {"name": "r²SCAN+rVV10", "program": "dft"}, "notes": ["A learned potential took the relaxation's first steps, and DFT finished it. No distortion of lower symmetry was looked for, except any that an order of spins or orbitals brings, so the crystal may be unstable against one.", "The hull is built from a list of measured and predicted phases of these elements, in the same method. Most of those were relaxed by a learned potential and then loosely by DFT, which in a few left the potential's cell as it was.", "The states at the Fermi level are averaged over about 0.1 eV.", "The formation energy is relative to fcc In, fcc Al and trigonal Se.", "Our list of phases has no other structure of this formula, so none was compared."], "values": {"formation_energy_eV_per_atom": -0.691, "energy_above_hull_meV_per_atom": 101, "cohesive_energy_eV_per_atom": 3.53, "band_gap_eV": 0.0, "states_at_fermi_level_per_eV_per_atom": 0.34, "unenhanced_sommerfeld_coefficient_mJ_per_K2_per_mol_of_atoms": 0.81, "density_g_per_cm3": 4.79, "volume_Å3_per_atom": 28.34, "magnetic_order": "none", "dimensions_of_bonding": 3, "is_polar": false, "nearest_neighbours_Å": {"Al–Se": 2.4, "In–Se": 2.69}, "neighbours": {"In": "4 Se at 2.69 Å [InSe₄ tetrahedron, angles 105 to 118°]", "Al": "4 Se at 2.40 Å [AlSe₄, with angles of 99 and 133°]", "Se": "1 Al at 2.40 Å and 2 In at 2.69 Å"}, "lowest_mixture_of_other_formulas": [{"formula": "InAlSe3", "space_group": "P6_1", "share_of_atoms": 0.714, "formation_energy_eV_per_atom": -0.847, "structure_is_from": "the Materials Project"}, {"formula": "InSe", "space_group": "R3m", "share_of_atoms": 0.286, "formation_energy_eV_per_atom": -0.654, "structure_is_from": "the Materials Project"}], "energy_above_that_mixture_meV_per_atom": 101}, "structure": {"cell": {"a": 6.5, "c": 9.393}, "sites": [["In", "4d", 0, 0.5, 0.25], ["Al", "2a", 0, 0, 0], ["Se", "8i", 0.2387, 0.2387, 0.1025]], "relaxed_in": "r²SCAN+rVV10", "before_relaxation": {"source": "a calculated one from the Alexandria database", "space_group": "I-42m", "cell": {"a": 6.459, "c": 10.302}, "sites": [["In", "4d", 0, 0.5, 0.25], ["Al", "2a", 0, 0, 0], ["Se", "8i", 0.2366, 0.2366, 0.1057]]}}, "notes_on_the_results": {"notes": ["Through its 4 Se, In shares corners with 4 In (In–Se–In 118°) and 4 Al. Through its 4 Se, Al shares corners with 8 In.", "No moments survive from a start with parallel spins."], "on_the_method": {"known_error": "On compounds with a large volume per atom in our tests, it missed measured formation enthalpies by 0.06 eV per atom and volumes by 1.7% on average. Its competing phases and elements may have used any of our builds. Put on one zero, their energies agreed within 0.13 meV per atom in nine of ten, but about one magnetic run in fifty ended in another state."}}, "run_times": {"relaxation_and_ground_state": ["The learned potential PET-MAD, first guess at the structure, which DFT may not use (7 atoms): 20 s on 4 vCPUs (Intel Xeon).", "r²SCAN+rVV10 single point, 4 runs (7 atoms): from 14 s (200 k-points, light settings) to 30 s (432 k-points) on 4 vCPUs (Intel Xeon), summing to 83 s.", "r²SCAN+rVV10 relaxation, 2 runs (7 atoms, 200 k-points): 6 s (2 steps) and 12 s (7 steps) on 16 vCPUs (Intel Xeon).", "r²SCAN+rVV10 single point with band energies (7 atoms, 6×6×6 k-mesh, bands at 106 k-points): 10 s on 16 vCPUs (Intel Xeon).", "Together these used 14 vCPU-minutes."]}}